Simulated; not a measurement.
{"formula": "Hg2SnGeAs4", "space_group": "I-4", "property": "band gap", "method": {"name": "HSE06, without phonons or spin–orbit coupling, but for the values that name the coupling", "program": "dft", "known_error": "In our tests HSE06 closed several narrow gaps, of up to 0.3 eV, and an optical one of 0.75 eV. A zero can also be false where the real crystal has a lower symmetry."}, "caution": "The crystal's structure or ground state is in some doubt; see the notes after the results.", "values": {"band_gap_eV": 0.0, "band_gap_with_spin_orbit_eV": 0.0}, "structure": {"cell": {"a": 6.03, "c": 11.676}, "sites": [["Hg", "2a", 0, 0, 0], ["Hg", "2c", 0, 0.5, 0.25], ["Sn", "2b", 0, 0, 0.5], ["Ge", "2d", 0, 0.5, 0.75], ["As", "8g", 0.235, 0.2639, 0.6306]], "relaxed_in": "r²SCAN+rVV10", "starting_structure": "a calculated one from the Open Quantum Materials Database"}, "ground_state": {"method": "r²SCAN+rVV10", "program": "dft", "energy_above_hull_meV_per_atom": 38, "band_gap_eV": 0.0, "band_gap_with_spin_orbit_eV": 0.0, "magnetic_order": "none"}, "notes_on_the_results": {"notes": ["The bands touch, cross or nearly do, so any gap is under 0.05 eV.", "The band edges aren't followed once the gap has closed, so how far the bands overlap or have crossed is unknown.", "When HSE06 is made self-consistent with spin–orbit coupling, any gap is still under 0.05 eV.", "The remaining notes are on the crystal's structure and ground state.", "The ground state's bands, in r²SCAN+rVV10, touch or overlap only slightly, and that functional can close a real gap."]}, "run_times": {"this_property": ["HSE06 single point with band energies (8 atoms, 75 k-points, bands at 4 k-points): 46 s on 16 vCPUs (AMD EPYC).", "HSE06+SOC single point with band energies (8 atoms, 75 k-points, bands at 3 k-points): 3.8 min on 32 vCPUs (AMD EPYC).", "Together these used 2.2 vCPU-hours."]}}